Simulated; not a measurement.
{"formula": "Ag2Au5Al3", "space_group": "C2/c", "property": "relaxed structure and formation energy", "method": {"name": "r²SCAN", "program": "our DFT code", "known_error": "On alloys and other crystals with few anions or none in our tests, it missed measured formation enthalpies by 0.05 eV per atom and volumes by 1.5% on average. Its competing phases and elements may have used any of our builds. Put on one zero, their energies agreed within 0.13 meV per atom in nine of ten, but about one magnetic run in fifty ended in another state."}, "notes": ["A learned potential took the relaxation's first steps, and DFT finished it. No distortion of lower symmetry was looked for, except any that an order of spins or orbitals brings, so the crystal may be unstable against one.", "The values with spin–orbit coupling rest on a further run, with no atom moved. All the others leave it out. In our tests on six compounds, our DFT code and VASP differed by 0.01 eV per atom on average in the coupling's effect on the formation energy.", "The hull is built from a list of measured and predicted phases of these elements, in the same method. Most of those were relaxed by a learned potential and then loosely by DFT, which in a few left the potential's cell as it was.", "In our tests the cohesive energies of 22 transition metals missed by 0.4 eV per atom on average, and a compound carries its elements' errors in proportion.", "The states at the Fermi level are averaged over about 0.1 eV.", "A label such as Au1 counts that element's sites, in the structure's order.", "The formation energy is relative to fcc Ag, fcc Au and fcc Al.", "Our list of phases has no other structure of this formula, so none was compared."], "values": {"formation_energy_eV_per_atom": -0.251, "energy_above_hull_meV_per_atom": 36, "cohesive_energy_eV_per_atom": 3.61, "band_gap_eV": 0.0, "states_at_fermi_level_per_eV_per_atom": 0.23, "unenhanced_sommerfeld_coefficient_mJ_per_K2_per_mol_of_atoms": 0.54, "density_g_per_cm3": 12.63, "volume_Å3_per_atom": 16.85, "magnetic_order": "none", "formation_energy_with_spin_orbit_eV_per_atom": -0.266, "band_gap_with_spin_orbit_eV": 0.0, "states_at_fermi_level_with_spin_orbit_per_eV_per_atom": 0.22, "dimensions_of_bonding": 3, "is_polar": false, "nearest_neighbours_Å": {"Au–Al": 2.54, "Ag–Au": 2.85}, "neighbours": {"Ag": "7 Au at 2.85 to 3.11 Å, 2 Ag at 2.91 and 2.93 Å and 5 Al at 2.91 to 3.18 Å", "Au1": "4 Al (2 at 2.64 and 2 at 2.72 Å), 6 Au (2 at 2.88, 2 at 2.98 and 2 at 3.20 Å) and 2 Ag at 2.96 Å [distorted anticuboctahedron]", "Au2": "4 Al (1 at 2.54, 2 at 2.65 and 1 at 2.91 Å), 4 Ag at 2.85 to 3.11 Å and 3 Au (1 at 2.86, 1 at 2.89 and 1 at 2.91 Å)", "Au3": "4 Al at 2.59 to 2.83 Å, 6 Au at 2.86 to 3.20 Å and 2 Ag at 2.88 and 2.93 Å", "Al1": "8 Au at 2.63 to 2.91 Å, 2 Al at 2.97 Å and 2 Ag at 3.16 Å [anticuboctahedron]", "Al2": "6 Au at 2.54 to 2.77 Å and 4 Ag at 2.91 to 3.18 Å"}, "lowest_mixture_of_other_formulas": [{"formula": "Au7Al4", "space_group": "P2_1/m", "share_of_atoms": 0.623, "formation_energy_eV_per_atom": -0.349, "structure_is_from": "our own calculations"}, {"formula": "Ag3Au", "space_group": "Pm-3m", "share_of_atoms": 0.267, "formation_energy_eV_per_atom": -0.059, "structure_is_from": "the Materials Project"}, {"formula": "AuAl2", "space_group": "Fm-3m", "share_of_atoms": 0.11, "formation_energy_eV_per_atom": -0.483, "structure_is_from": "the Materials Project"}], "energy_above_that_mixture_meV_per_atom": 36}, "structure": {"cell": {"a": 9.714, "b": 12.509, "c": 5.569, "beta": 95.17}, "sites": [["Ag", "8f", 0.1219, 0.2348, 0.1126], ["Au", "4e", 0, 0.0295, 0.25], ["Au", "8f", 0.1177, 0.3396, 0.6061], ["Au", "8f", 0.2282, 0.4501, 0.0302], ["Al", "4e", 0, 0.4586, 0.25], ["Al", "8f", 0.1451, 0.1381, 0.5903]], "relaxed_in": "r²SCAN", "before_relaxation": {"source": "a calculated one from the Alexandria database", "space_group": "C2/c", "cell": {"a": 9.8, "b": 12.741, "c": 5.567, "beta": 95.15}, "sites": [["Ag", "8f", 0.1221, 0.2341, 0.1123], ["Au", "4e", 0, 0.0292, 0.25], ["Au", "8f", 0.1177, 0.3387, 0.6042], ["Au", "8f", 0.2275, 0.4509, 0.0271], ["Al", "4e", 0, 0.4585, 0.25], ["Al", "8f", 0.1443, 0.1387, 0.5933]]}}, "notes_on_the_results": {"notes": ["No lower state came from starting with parallel spins.", "Its electrons could fill whole bands, but these overlap the next by at least 1.68 eV."]}, "run_times": {"relaxation_and_ground_state": ["The learned potential PET-MAD, first guess at the structure, which DFT may not use (20 atoms): 20 s on 4 vCPUs (AMD EPYC).", "Our DFT code, r²SCAN single point (20 atoms, 30 k-points, spin-polarised): 37 s on 4 vCPUs (Intel Xeon).", "Our DFT code, r²SCAN single point, 4 runs (20 atoms): from 7 s (120 k-points, light settings) to 18 s (288 k-points) on 16 vCPUs, summing to 53 s.", "Our DFT code, r²SCAN relaxation, 2 runs (20 atoms, 5 steps): 14 s (120 k-points) and 29 s (288 k-points) on 16 vCPUs (AMD EPYC).", "Our DFT code, r²SCAN single point with band energies (20 atoms, 144 k-points, bands at 228 k-points): 37 s on 16 vCPUs (AMD EPYC).", "Our DFT code, r²SCAN single point with density of states (20 atoms, 54 k-points, 432-point k-mesh for the density of states): 25 s on 16 vCPUs (Intel Xeon).", "Our DFT code, r²SCAN+SOC single point with density of states (20 atoms, 54 k-points, 432-point k-mesh for the density of states): 97 s on 16 vCPUs (AMD EPYC).", "Together these used 72 vCPU-minutes."]}}